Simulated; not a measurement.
{"formula": "BiHP4O12", "space_group": "P-1", "property": "effective masses", "method": {"name": "r²SCAN without spin–orbit coupling or phonons, as the bare bands' conductivity masses, averaged over each edge's carriers at 300 K", "program": "The DFT code and BoltzTraP2 26.3.1"}, "notes": ["A carrier's mass is the harmonic mean over directions.", "The distance to the next band is the least at one k-point, among the states within 0.1 eV of the edge.", "A density-of-states mass gives the effective density of states at 300 K, and can lie under the conductivity mass where a band isn't parabolic.", "Spin–orbit coupling on its heavy atoms can change the masses markedly.", "Coordinates of k are in the reciprocal axes of the conventional cell.", "The remaining notes are on the crystal's structure and ground state.", "With spin–orbit coupling a gap in r²SCAN is usually too narrow, so it needn't be nearer the real one than the gap without."], "caution": "Some of these results are doubtful; see the notes after them.", "values": {"electron_mass_mₑ": 2.2, "electron_masses_by_direction_mₑ": {"at 13° from [1−11]": 1.4, "at 24° from [110]": 2.0, "at 13° from [1−1−1]": 5.9}, "electron_density_of_states_mass_mₑ": 3.5, "effective_density_of_conduction_states_at_300_K_per_cm3": 1.6e+20, "conduction_bottom_at": "near k = (0.21, 0.1, 0.15)", "distance_to_the_next_conduction_band_eV": 0.08, "hole_mass_mₑ": 18, "hole_masses_by_direction_mₑ": {"at 12° from c": 11, "at 13° from [1−10]": 16, "at 16° from the normal to the bc plane": 48}, "hole_density_of_states_mass_mₑ": 15, "effective_density_of_valence_states_at_300_K_per_cm3": 1.5e+21, "valence_top_at": "zone-boundary point k = (0, 0.5, 0)", "distance_to_the_next_valence_band_eV": 0.01}, "structure": {"cell": {"a": 7.106, "b": 8.645, "c": 8.877, "alpha": 98.75, "beta": 112.02, "gamma": 107.86}, "sites": [["Bi", "2i", 0.0966, 0.2636, 0.261], ["H", "2i", 0.482, 0.8579, 0.7583], ["P", "2i", 0.0795, 0.3855, 0.6599], ["P", "2i", 0.2073, 0.1921, 0.893], ["P", "2i", 0.3884, 0.7104, 0.42], ["P", "2i", 0.4304, 0.8708, 0.1591], ["O", "2i", 0.0416, 0.0305, 0.7563], ["O", "2i", 0.1125, 0.5678, 0.696], ["O", "2i", 0.1734, 0.3156, 0.5547], ["O", "2i", 0.1709, 0.3526, 0.8421], ["O", "2i", 0.1793, 0.7372, 0.4252], ["O", "2i", 0.1927, 0.8009, 0.0421], ["O", "2i", 0.2414, 0.2122, 0.0716], ["O", "2i", 0.3226, 0.5407, 0.3012], ["O", "2i", 0.4331, 0.9385, 0.8092], ["O", "2i", 0.4429, 0.2393, 0.3985], ["O", "2i", 0.4494, 0.2286, 0.9026], ["O", "2i", 0.4783, 0.8585, 0.3452]], "relaxed_in": "r²SCAN", "starting_structure": "a measured one from the Crystallography Open Database"}, "ground_state": {"method": "r²SCAN", "program": "dft", "energy_above_hull_meV_per_atom": 0, "magnetic_order": "none"}, "notes_on_the_results": {"notes": ["HSE06 puts the valence top at zone-boundary point k = (0.5, −0.5, 0), so the holes' masses may differ from these.", "The remaining notes are on the crystal's structure and ground state.", "Without spin–orbit coupling, a wide gap in r²SCAN of an oxide of Bi is typically within about 10% of the measured edge of absorption."], "on_the_method": {"known_error": "We have no test on bands as narrow as its holes', whose masses depend strongly on the functional, and whose real carriers often hop as small polarons."}}, "run_times": {"this_property": ["r²SCAN single point with band energies, 5 runs (36 atoms, 24 k-points): from 18 s (bands at 61 k-points) to 51 s (bands at 320 k-points) on 16 vCPUs (AMD EPYC), summing to 3.2 min.", "BoltzTraP2, band interpolation and Boltzmann transport (36 atoms, 7 bands, 570 irreducible k-points): 6 s on 4 vCPUs (AMD EPYC).", "Together these used 52 vCPU-minutes."]}}